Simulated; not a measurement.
{"formula": "CaBiS2F", "space_group": "P4/nmm", "property": "band gap", "method": {"name": "HSE06, without phonons or spin–orbit coupling, but for the values that name the coupling", "program": "dft", "known_error": "In our tests on 56 compounds of Tl, Pb or Bi, HSE06 without spin–orbit coupling missed the measured gap by 0.5 eV on average, and was usually too wide."}, "notes": ["HSE06's band edges were sought on its k-mesh, at points where the ground state's bands lie at or near their edges, and where its own levels pointed to a narrower gap. So a place that symmetry doesn't fix is usually taken from those bands, and is only rough.", "The change that spin–orbit coupling makes to the gap is from HSE06 made self-consistent with it.", "The gap with the coupling is the one to compare with measurement.", "In our tests on 16 gaps under 4 eV, HSE06 with the coupling was 0.2 eV narrower than measured on average, and it can be 1 eV narrower in an ionic crystal.", "Coordinates of k are in the reciprocal axes of the conventional cell.", "The remaining notes are on the crystal's structure and ground state.", "The ground state's two gaps alone don't show whether spin–orbit coupling has inverted the bands."], "caution": "Some of these results are doubtful; see the notes after them.", "values": {"band_gap_eV": 1.11, "gap_type": "direct", "valence_top_at": "near k = (0.48, 0, 0)", "conduction_bottom_at": "near k = (0.48, 0, 0)", "least_direct_gap_eV": 1.11, "band_gap_with_spin_orbit_eV": 0.54, "least_direct_gap_with_spin_orbit_eV": 0.54}, "structure": {"origin_choice": 2, "cell": {"a": 3.93, "c": 13.745}, "sites": [["Ca", "2c", 0.25, 0.25, 0.0945], ["Bi", "2c", 0.25, 0.25, 0.6371], ["S", "2c", 0.25, 0.25, 0.3905], ["S", "2c", 0.25, 0.25, 0.8187], ["F", "2a", 0.75, 0.25, 0]], "relaxed_in": "r²SCAN+rVV10", "starting_structure": "a calculated one from the Alexandria database"}, "ground_state": {"method": "r²SCAN+rVV10", "program": "dft", "energy_above_hull_meV_per_atom": 26, "band_gap_eV": 0.91, "band_gap_with_spin_orbit_eV": 0.37, "magnetic_order": "none"}, "notes_on_the_results": {"notes": ["In so narrow a gap the coupling may have inverted the bands, which this calculation doesn't check."]}, "run_times": {"this_property": ["HSE06 single point with band energies, 2 runs (10 atoms, bands at 3 k-points): 14 s (50 k-points) and 22 s (98 k-points) on 16 vCPUs (AMD EPYC).", "HSE06+SOC single point with band energies (10 atoms, 50 k-points, bands at 2 k-points): 93 s on 16 vCPUs (AMD EPYC).", "Together these used 34 vCPU-minutes."]}}